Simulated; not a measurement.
{"formula": "FeAl3Si2", "space_group": "Pbcn", "property": "dilute substitutional solute", "of": {"solute": "In"}, "method": {"name": "r²SCAN supercell, relaxed in a fixed cell and corrected for its strain", "program": "dft", "known_error": "In pure non-magnetic metals, plain r²SCAN missed 22 measured heats of solution by 0.13 eV on average and up to 0.5, 32 changes of volume by 0.6 Å³ and up to 3.8, with transition metals' the worst, and 18 bindings with a vacancy by 0.07 eV and up to 0.2, and all three heats at saturation were 0.3 to 0.7 eV too high; no compound was checked."}, "notes": ["One atom of In took the place of one of Al or Si or Fe in a supercell of 96 atoms that repeats every 12.0 Å, and the atoms were relaxed in the fixed cell. Each of four unlike sites was calculated.", "An element's sites are numbered in the order in which the structure lists them.", "The remaining notes are on the crystal's structure and ground state.", "r²SCAN puts the magnetic metals Cr, Fe and Co too low in energy beside many of their compounds, so one that has been made can seem unstable, most of all where that element is among its competing phases."], "structure": {"cell": {"a": 6.022, "b": 6.025, "c": 9.408}, "sites": [["Fe", "4c", 0, 0.0118, 0.25], ["Al", "4a", 0, 0, 0], ["Al", "8d", 0.1397, 0.3675, 0.1366], ["Si", "8d", 0.1636, 0.3275, 0.8451]], "relaxed_in": "r²SCAN", "starting_structure": "a calculated one from the Materials Project"}, "values": {"replaces": "Al", "site": ["Al", "8d", 0.1397, 0.3675, 0.1366], "heat_of_solution_from_its_element_eV": 1.02, "chemical_potential_of_the_replaced_atom_for_that_heat_from_its_element_eV": -0.04, "heat_of_solution_at_saturation_eV": 1.02, "change_of_volume_Å3_per_solute_atom": 6.6}, "ground_state": {"method": "r²SCAN", "program": "dft", "energy_above_hull_meV_per_atom": 16, "magnetic_order": "none"}, "notes_on_the_results": {"notes": ["Its heat of solution on Al2 is 1.02 eV, counted from tetragonal In (space group I4/mmm). That is for the growth of the host that favours the solute most, with a chemical potential, counted from the element at 0 K, of −0.04 eV for Al, in equilibrium with elemental Si, solid Fe₃Al₉Si (structure by analogy) and solid FeSi₂ from the Materials Project. The heat would be 1.12 eV on Si, 1.44 eV on Al1 and 3.45 eV on Fe, in the growth that favours each. So those differences needn't be site preferences. The In prefers the site of Al2 to that of Si by 0.10 eV where the host is grown poorest in Al, and the site of Al2 to that of Si by 0.06 eV where it is poorest in Si or Fe. None of the compounds of In that were calculated would form first in that growth, so the heat at saturation is the same. The higher the heat at saturation, the less dissolves.", "With the In on Al2, relaxing moves the nearest atoms: 2 Fe by 0.04 Å outwards; 4 Si by 0.01 to 0.16 Å outwards; 3 Al by between 0.02 Å inwards and 0.13 Å outwards. The In ends 0.21 Å off the site, and as nearest neighbours has 2 Fe at 2.70 Å, 3 Al at 2.70 to 2.85 Å and 5 Si at 2.70 to 3.14 Å. By the cell's stress and the host's bulk modulus, each atom of In would swell the crystal by 6.6 Å³, or 46% of a mean atom's volume. This state has no moments, and no run started with one on the solute.", "On Si the In would change the volume by +10.5 Å³, and has 2 Fe at 2.61 Å, 7 Al at 2.70 to 3.10 Å and 1 Si at 2.79 Å. On Al1 it would change the volume by +9.8 Å³, and has 2 Fe at 2.46 Å, 4 Al at 2.72 to 2.78 Å and 4 Si at 2.75 to 2.83 Å. On Fe it would change the volume by +23.7 Å³, and has 6 Al at 2.52 to 2.86 Å and 4 Si at 2.70 to 2.74 Å.", "No site between the atoms was calculated. Each cell was relaxed again after the In had been pushed 0.3 Å off its place, so that no symmetry could hold it. That gained no more than 0.02 eV. A lower form may still have been missed. Zero-point motion and the entropy of vibrations are left out."]}, "run_times": {"this_property": ["Choice of a supercell: 2 s on 16 vCPUs (AMD EPYC).", "r²SCAN single point (24 atoms, 500 k-points): 16 s on 16 vCPUs (AMD EPYC).", "r²SCAN single point, 10 runs: from 13 s (24 atoms, 500 k-points) to 4.3 min (96 atoms, 5×5×5 k-mesh) on 16 vCPUs (AMD EPYC), summing to 20 min.", "r²SCAN relaxation in a fixed cell, 12 runs (96 atoms, 16 k-points): from 42 s (5 steps) to 81 s (6 steps) on 16 vCPUs (AMD EPYC), summing to 12 min.", "Together these used 8.7 vCPU-hours.", "Its runs, timed or not, include those on the perfect crystal, but not any shared ones behind its elements' energies and its competing phases."]}}